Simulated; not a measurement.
{"series": "B in place of the Si on the dangling bonds in a stack of nitrided SiO₂ on Si(001)", "what_changes": "the site", "about": "These values are gathered from the members' own records, and the series may have further members that aren't given here. A pair of members is compared in the methods that have both. The methods disagree on it if two put it in opposite orders, each by more than any stated margin, and it's otherwise too close to tell if one is within that margin. Signs are counted likewise. A percentage is null where the mean size is within the margin. Agreement between methods doesn't show that they're right.", "quantities": [{"quantity": "the energy that passivation takes up, in eV, with atoms exchanged with their elements and the Fermi level at mid-gap in Si", "methods_and_checks": ["Plane-wave PAW DFT, with waves that fade out about a cutoff of 510 eV and end at 561, the one k-point (¼, ¼, ¼) and 0.01 eV of Gaussian smearing. The meta-GGA r²SCAN and the screened hybrid HSE06 each relaxed all the atoms, at a fixed lattice. The learned potential PET-MAD proposed the forms. Each defect is in its lowest held charge, and a group such as OH is whole unless a note says otherwise. A layer's band edges are calculated apart, in the same functional on a k-mesh, and lined up by the potential at its inner atoms. They are the bulk material's, and lack a thin layer's confinement, though a monolayer's are those of the lone sheet. A crystal's have r²SCAN's shift from spin–orbit coupling, which nothing else has, and a glass's lie in the tails of its bands. Against 10 measured activation energies of H₂'s reaction with dangling bonds and of the H's loss, with zero-point terms, HSE06 was 0.35 eV off on average (16% of their size). That missed our marks, but beat predicting no change between like cases. The others' mean misses were: HISS 0.36 eV (17%), r²SCAN 0.39 eV (18%). At the Si and Ge of a channel, its barriers counted from H₂ in the gas were on average 0.33 eV too low (21%), and its energies to free an H atom 0.48 eV too high (18%). Some of the measured barriers count from H₂ dissolved in the oxide, which could move that first error by 0.1 eV (6%) either way. Those are all in Si, SiGe, SiC or SiO₂, and no other material's, passivant's or step's energy was checked. r²SCAN's anharmonic X–H stretches were on average 2.6% from 12 measured ones, some of them on free surfaces. That failed our check, as it did no better between like cases than predicting no change. Against 10 measured levels of dangling bonds at Si and SiC under SiO₂, HSE06 was 0.58 eV off on average (28% of the gap). That failed our check, as it did no better between like cases than predicting no change. On Si its +1/0 levels were on average 0.31 eV too low (28%), and its 0/−1 levels 0.13 eV too high (12%). On SiC those of a C adatom over a second-layer C, which may not be the measured centre, were 2.01 eV too high (62%). Against 46 measured levels of main-group defects in bulk crystals, placed in the middle of such stacks' channels, HSE06 gave a value for 43, and was 0.13 eV off on average (7% of the gap). That missed our marks, but beat predicting no change between like cases. Against 24 measured levels of transition metals placed likewise, HSE06 was 0.18 eV off on average (13% of the gap). That passed our check. Against 9 measured levels in insulators, which are less surely assigned, HSE06 gave a value for 7, and was 0.54 eV off on average (8% of the insulator's calculated gap), mostly too low. That missed our marks, but beat predicting no change between like cases. Against 36 measured valence offsets at insulators, HSE06 was 0.73 eV off on average (36% of their size), mostly too low. That missed our marks, but beat predicting no change between like cases. HSE06's isotropic hyperfine couplings were a median of 22% from 9 measured ones. That missed our marks, but beat predicting no change between like cases."], "members": [{"member": "a dangling bond on Si, backed by three O, at H148, 5.9 Å into the amorphous SiO₂ from interface 1, Si(001) under nitrided SiO₂", "HSE06": -1.26, "HISS": -1.15, "r²SCAN": -1.06}, {"member": "a dangling bond on Si, backed by three Si, at H133, 1.4 Å into the Si from interface 1, Si(001) under nitrided SiO₂", "HSE06": 0.53, "HISS": 0.61, "r²SCAN": 0.53}], "agreement": {"margin": 0.05, "all methods": {"on_each_member's_sign": {"agree": 2, "disagree": 0}, "on_each_pair's_order": {"agree": 1, "disagree": 0}}, "HISS against HSE06": {"on_each_member's_sign": {"agree": 2, "disagree": 0}, "on_each_pair's_order": {"agree": 1, "disagree": 0}, "mean_difference": 0.095, "mean_absolute_difference_as_percent_of_the_mean_size": 10.6, "mean_absolute_difference_in_changes_between_members_as_percent_of_their_mean_size": 1.7}, "r²SCAN against HSE06": {"on_each_member's_sign": {"agree": 2, "disagree": 0}, "on_each_pair's_order": {"agree": 1, "disagree": 0}, "mean_difference": 0.1, "mean_absolute_difference_as_percent_of_the_mean_size": 11.2, "mean_absolute_difference_in_changes_between_members_as_percent_of_their_mean_size": 11.2}}}]}